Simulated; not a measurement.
{"formula": "Mg3In", "space_group": "R-3m", "property": "electric field gradients and quadrupole couplings", "method": {"name": "r²SCAN", "program": "dft", "known_error": "In our tests on 74 crystals, 83 quadrupole couplings of various elements lay typically 10% from the measured ones, and within 25% four times in five, though small ones can be far off."}, "notes": ["Spin–orbit coupling is left out, which can move the gradients at and beside In. In our tests it moved some heavy elements' by next to nothing, and Bi's in Bi₂Se₃ by over half."], "caution": "Some of these results are doubtful; see the notes after them.", "structure": {"cell": {"a": 6.329, "c": 30.712}, "sites": [["Mg", "18h", 0.1667, 0.8333, 0.2083], ["Mg", "18h", 0.1665, 0.8335, 0.625], ["In", "6c", 0, 0, 0.1255], ["In", "6c", 0, 0, 0.2908]], "relaxed_in": "r²SCAN", "starting_structure": "a calculated one from the Materials Project"}, "values": {"sites": null}, "ground_state": {"method": "r²SCAN", "program": "dft", "energy_above_hull_meV_per_atom": 0, "magnetic_order": "none"}, "notes_on_the_results": {"notes": ["The gradients are for atoms at rest. Vzz is the tensor's principal value of largest size, in 10²¹ V/m², and η its asymmetry. C_Q is the size of eQVzz/h, for ¹¹⁵In, which has spin 9/2 and Q = +772 mb (Stone, IAEA, INDC(NDS)-0833, 2021). A site's number counts its element's sites in the structure's order. None is given as a value, since a gradient at In didn't settle.", "At In1, Vzz = −1.16 along c and η = 0, so ¹¹⁵In has C_Q = 21.6 MHz and its highest NQR line at 3.60 MHz. A coarser mesh of k-points changes it by 7%.", "The gradient at In2 didn't settle, since its Vzz of about −0.06 changes by 0.26 on a coarser mesh of k-points.", "By Löwdin's projections, In1's p orbital along the axis of Vzz holds 1.23 electrons, and the two across it 1.20 each on average. These counts move charge from anions to cations, so they compare only between sites with like neighbours, and to about 0.03 electron. In our tests an imbalance of under 0.2 electron followed the gradient poorly.", "Vzz at other sites: Mg1 −0.18 (with η = 0.80, so of unsure sign), Mg2 −0.23.", "At another element's site that isn't called unsure, a coarser mesh of k-points may change the gradient by up to a quarter, or by 0.04 × 10²¹ V/m² where it is small."]}, "run_times": {"this_property": ["r²SCAN single point with electric field gradients, 2 runs (16 atoms): 8 s (256 k-points) and 9 s (500 k-points) on 16 vCPUs (AMD EPYC).", "r²SCAN single point (16 atoms, 256 k-points): 8 s on 16 vCPUs (AMD EPYC).", "Together these used 6.7 vCPU-minutes."]}}